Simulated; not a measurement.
{"formula": "Ba3CuAu2", "space_group": "Pnma", "property": "Bader charges", "method": {"name": "r²SCAN, with Bader's analysis of the density", "program": "our DFT code", "known_error": "In our tests on over 100 crystals, our DFT code's and VASP's mean charges of an element differed by 0.01 e in the median, and by about 0.3 e at most, in perchlorates, where our DFT code's match a calculation with all the electrons."}, "notes": ["Sites are numbered by element in the order of the structure's list, and are given only where an element's atoms differ by 0.05 e or more.", "A Bader charge is not an oxidation state: in a salt it's usually smaller, and in an alloy it also counts how the atoms share the space.", "Our own script averages the atoms' charges, and gives any maximum of the density on a bond between two like atoms of a non-metal or metalloid to those atoms.", "Electrons between the atoms, as in an electride, count as an atom's unless the density has a maximum there.", "The values leave out spin–orbit coupling."], "values": {"mean_charges_e": {"Ba": 1.11, "Cu": -0.49, "Au": -1.43}, "charges_of_unlike_sites_e": {"Ba1": 1.14, "Ba2": 1.06, "Ba3": 1.13, "Au1": -1.54, "Au2": -1.31}, "mean_basin_volumes_Å3": {"Ba": 32.4, "Cu": 22.7, "Au": 40.5}}, "structure": {"cell": {"a": 13.121, "b": 4.604, "c": 13.304}, "sites": [["Ba", "4c", 0.0603, 0.25, 0.1266], ["Ba", "4c", 0.2113, 0.25, 0.8078], ["Ba", "4c", 0.3813, 0.25, 0.0602], ["Cu", "4c", 0.1251, 0.25, 0.3726], ["Au", "4c", 0.3008, 0.25, 0.4877], ["Au", "4c", 0.467, 0.25, 0.8179]], "relaxed_in": "r²SCAN", "starting_structure": "a calculated one from the Alexandria database"}, "ground_state": {"method": "r²SCAN", "program": "our DFT code", "energy_above_hull_meV_per_atom": 21, "magnetic_order": "none"}, "run_times": {"this_property": ["Our DFT code, r²SCAN single point with Bader charges (24 atoms, 108 k-points): 85 s on 16 vCPUs (Intel Xeon)."]}}